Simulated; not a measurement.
{"material": "monolayer WS₂ on Pd(100)", "family": "contacts to monolayer semiconductors", "design": {"channel": "WS2", "contact": "Pd", "face": "(100)"}, "system": "monolayer WS₂ on Pd(100)", "channel": "WS₂", "contact": "Pd", "contact_structure": "fcc", "contact_face": "(100)", "method": "One unstrained sheet on a slab of the contact, relaxed in r²SCAN+rVV10 by our DFT code, with 0.1 eV of Gaussian smearing, from a structure that the learned potential PET-MAD had chosen and relaxed. The free sheet's HSE06 band edges, with spin–orbit shifts from r²SCAN in VASP, are placed by the electrostatic potential at the sheet's innermost atoms. The values are the cells' weighted mean.", "check_against_measurements": {"summary": "Against published spectra of 18 monolayers on clean conductors (such as those of Bruix et al.), hole barriers were 0.20 eV off (root mean square, and 0.64 at worst), and the change from one channel to another 0.13 eV off, while three monolayer transistors' electron barriers (Xing et al. and Liu et al.) were 0.16 to 0.63 eV under the calculated ones. The change from one contact to another is much less sure: in those spectra it was 0.23 eV off, no better than predicting no change (0.20), and in devices, mostly of thicker flakes that were calculated as one sheet, it was 0.34 eV off against 0.42, a gain that rests on one laboratory's series, with only 5 of 14 large calculated changes measured at half their size or more. One more measured contact gave no result, as its relaxation didn't settle. A later comparison, with one spectrum each of MoSSe, WSSe, PtTe₂, phosphorene, arsenene and PbI₂ (such as that of Sakano et al.), was worse: their hole barriers were 0.38 eV off (0.73 for phosphorene), and a change of channel 0.41 eV, against 0.73 for predicting none. Beyond those, only the dichalcogenides of Mo and W, PtSe₂, InSe and GaSe were compared. The other properties, the metallic compounds and most of the other contacts weren't.", "properties": {"electron barrier": {"bar": "missed, with an error of 0.23 eV in a change of contact in spectra, against 0.20 for predicting no change, though it met the bar in devices and, over all the spectra, for a change of channel", "least_change_taken_as_resolved": "0.45 eV"}, "hole barrier": {"bar": "missed, with an error of 0.23 eV in a change of contact in spectra, against 0.20 for predicting no change, though it met the bar in devices and, over all the spectra, for a change of channel", "least_change_taken_as_resolved": "0.45 eV"}}, "failed": {"a barrier's change between two contacts, against spectra": "an error in a change of 0.23 eV, against a bar of 0.40 and 0.20 for predicting no change, though it beat that against devices"}}, "limits": "This is an ideal, clean and static contact to an undoped sheet, unlike a metal that is evaporated straight onto one. The free sheet's edges are moved rigidly, which leaves out the contact's screening of the gap and the mixing of their states. Barriers read from transistors can be far lower. Only pure Fe, Co and Ni have spin, and no charge density wave is looked for, though a contact's free top layer can relax into one. The sheet can shift one thin slab's work function by up to about 0.3 eV.", "caution": "Some of these results are doubtful; see the notes after them.", "definitions": "The electron barrier is the sheet's conduction edge less the Fermi level, and the hole barrier the Fermi level less its valence edge. The spacing is between the two facing planes of atoms. The work of separation parts the two without letting either relax.", "free_sheet": {"structure": "2H", "lattice_A": [3.17, 3.17], "ionisation_energy_eV": 5.89, "electron_affinity_eV": 3.823}, "values": {"electron_barrier_eV": 1.083, "hole_barrier_eV": 0.983, "work_function_of_slab_underside_eV": 5.162, "vacuum_level_change_on_adding_sheet_eV": -0.28, "rigid_work_of_separation_J_per_m2": 1.506, "spacing_between_outer_planes_A": 2.237}, "cells": [{"contact_thickness": "5 planes", "contact_strains": [0.0084, -0.0019], "area_A2": 60.9, "weight": 0.5, "values": {"electron_barrier_eV": 1.079, "hole_barrier_eV": 0.987, "work_function_of_slab_underside_eV": 5.159, "vacuum_level_change_on_adding_sheet_eV": -0.281, "rigid_work_of_separation_J_per_m2": 1.488, "spacing_between_outer_planes_A": 2.24}, "largest_force_eV_per_A": 0.03, "structure_from_learned_potential": {"cell_A": [[0.0, 5.49, 0.0], [-11.093, -2.745, 0.0], [0.0, 0.0, 27.186]], "symbols": ["W", "S", "S", "W", "S", "S", "W", "S", "S", "W", "S", "S", "W", "S", "S", "W", "S", "S", "W", "S", "S", "Pd", "Pd", "Pd", "Pd", "Pd", "Pd", "Pd", "Pd", "Pd", "Pd", "Pd", "Pd", "Pd", "Pd", "Pd", "Pd", "Pd", "Pd", "Pd", "Pd", "Pd", "Pd", "Pd", "Pd", "Pd", "Pd", "Pd", "Pd", "Pd", "Pd", "Pd", "Pd", "Pd", "Pd", "Pd", "Pd", "Pd", "Pd", "Pd", "Pd"], "positions_A": [[-9.542, 3.721, 18.62], [-9.543, 5.548, 20.178], [-9.534, 5.522, 17.011], [-6.374, 3.715, 18.624], [-6.373, 5.546, 20.186], [-6.356, 5.531, 17.042], [-7.957, 6.452, 18.615], [-7.959, 8.285, 20.185], [-7.963, 8.284, 17.066], [-3.202, 3.708, 18.616], [-3.198, 5.54, 20.185], [-3.193, 5.538, 17.064], [-4.785, 6.458, 18.624], [-4.784, 8.29, 20.186], [-4.803, 8.277, 17.047], [-0.032, 3.706, 18.608], [-0.032, 5.538, 20.18], [-0.031, 5.542, 17.067], [-1.616, 6.465, 18.62], [-1.613, 8.293, 20.178], [-1.626, 8.268, 17.013], [-0.001, 0.002, 14.792], [-2.799, -0.002, 14.801], [-5.584, -0.004, 14.809], [-8.346, -0.001, 14.824], [-0.001, 2.747, 14.839], [-2.747, 2.744, 14.817], [-5.51, 2.741, 14.807], [-8.296, 2.745, 14.798], [-9.707, 1.372, 12.837], [-1.387, 4.117, 12.837], [-4.16, 4.117, 12.837], [-6.933, -1.372, 12.837], [-9.707, -1.372, 12.837], [-1.387, 1.372, 12.837], [-4.16, 1.372, 12.837], [-6.933, 1.372, 12.837], [-8.32, 0.0, 10.88], [0.0, 2.745, 10.88], [-2.773, 2.745, 10.88], [-5.547, 2.745, 10.88], [-8.32, 2.745, 10.88], [0.0, 0.0, 10.88], [-2.773, 0.0, 10.88], [-5.547, 0.0, 10.88], [-6.933, -1.372, 8.928], [-9.707, -1.372, 8.928], [-1.387, 1.372, 8.928], [-4.16, 1.372, 8.928], [-6.933, 1.372, 8.928], [-9.707, 1.372, 8.928], [-1.387, 4.117, 8.928], [-4.16, 4.117, 8.928], [-5.547, 2.745, 7.0], [-8.32, 2.745, 7.0], [0.0, 0.0, 7.0], [-2.773, 0.0, 7.0], [-5.547, 0.0, 7.0], [-8.32, 0.0, 7.0], [0.0, 2.745, 7.0], [-2.773, 2.745, 7.0]]}, "structure_after_dft": {"cell_A": [[0.0, 5.49, 0.0], [-11.093, -2.745, 0.0], [0.0, 0.0, 27.186]], "symbols": ["W", "S", "S", "W", "S", "S", "W", "S", "S", "W", "S", "S", "W", "S", "S", "W", "S", "S", "W", "S", "S", "Pd", "Pd", "Pd", "Pd", "Pd", "Pd", "Pd", "Pd", "Pd", "Pd", "Pd", "Pd", "Pd", "Pd", "Pd", "Pd", "Pd", "Pd", "Pd", "Pd", "Pd", "Pd", "Pd", "Pd", "Pd", "Pd", "Pd", "Pd", "Pd", "Pd", "Pd", "Pd", "Pd", "Pd", "Pd", "Pd", "Pd", "Pd", "Pd", "Pd"], "positions_A": [[-9.541, 3.724, 18.614], [-9.541, 5.556, 20.166], [-9.532, 5.53, 17.003], [-6.373, 3.72, 18.617], [-6.371, 5.552, 20.174], [-6.351, 5.538, 17.032], [-7.953, 6.461, 18.608], [-7.959, 8.29, 20.174], [-7.967, 8.292, 17.05], [-3.204, 3.717, 18.609], [-3.198, 5.546, 20.174], [-3.188, 5.546, 17.049], [-4.783, 6.464, 18.616], [-4.786, 8.296, 20.175], [-4.806, 8.284, 17.036], [-0.032, 3.716, 18.602], [-0.031, 5.544, 20.171], [-0.03, 5.551, 17.053], [-1.615, 6.468, 18.615], [-1.615, 8.3, 20.168], [-1.627, 8.276, 17.007], [-0.001, -0.016, 14.781], [-2.79, -0.012, 14.786], [-5.576, -0.009, 14.793], [-8.345, -0.011, 14.8], [0.003, 2.732, 14.804], [-2.745, 2.735, 14.799], [-5.518, 2.736, 14.793], [-8.306, 2.732, 14.785], [-9.707, 1.372, 12.814], [-1.387, 4.117, 12.814], [-4.16, 4.117, 12.814], [-6.933, -1.372, 12.814], [-9.707, -1.372, 12.814], [-1.387, 1.372, 12.814], [-4.16, 1.372, 12.814], [-6.933, 1.372, 12.814], [-8.32, 0.0, 10.879], [0.0, 2.745, 10.879], [-2.773, 2.745, 10.879], [-5.547, 2.745, 10.879], [-8.32, 2.745, 10.879], [0.0, 0.0, 10.879], [-2.773, 0.0, 10.879], [-5.547, 0.0, 10.879], [-6.933, -1.372, 8.954], [-9.707, -1.372, 8.954], [-1.387, 1.372, 8.954], [-4.16, 1.372, 8.954], [-6.933, 1.372, 8.954], [-9.707, 1.372, 8.954], [-1.387, 4.117, 8.954], [-4.16, 4.117, 8.954], [-5.547, 2.745, 7.039], [-8.32, 2.745, 7.039], [0.0, 0.0, 7.039], [-2.773, 0.0, 7.039], [-5.547, 0.0, 7.039], [-8.32, 0.0, 7.039], [0.0, 2.745, 7.039], [-2.773, 2.745, 7.039]]}}, {"contact_thickness": "6 planes", "contact_strains": [0.0084, -0.0019], "area_A2": 60.9, "weight": 0.5, "values": {"electron_barrier_eV": 1.087, "hole_barrier_eV": 0.979, "work_function_of_slab_underside_eV": 5.164, "vacuum_level_change_on_adding_sheet_eV": -0.279, "rigid_work_of_separation_J_per_m2": 1.523, "spacing_between_outer_planes_A": 2.234}, "largest_force_eV_per_A": 0.025, "structure_from_learned_potential": {"cell_A": [[0.0, 5.49, 0.0], [-11.093, -2.745, 0.0], [0.0, 0.0, 29.136]], "symbols": ["W", "S", "S", "W", "S", "S", "W", "S", "S", "W", "S", "S", "W", "S", "S", "W", "S", "S", "W", "S", "S", "Pd", "Pd", "Pd", "Pd", "Pd", "Pd", "Pd", "Pd", "Pd", "Pd", "Pd", "Pd", "Pd", "Pd", "Pd", "Pd", "Pd", "Pd", "Pd", "Pd", "Pd", "Pd", "Pd", "Pd", "Pd", "Pd", "Pd", "Pd", "Pd", "Pd", "Pd", "Pd", "Pd", "Pd", "Pd", "Pd", "Pd", "Pd", "Pd", "Pd", "Pd", "Pd", "Pd", "Pd", "Pd", "Pd", "Pd", "Pd"], "positions_A": [[-9.543, 3.72, 20.569], [-9.544, 5.548, 22.127], [-9.534, 5.521, 18.96], [-6.374, 3.714, 20.575], [-6.374, 5.545, 22.136], [-6.357, 5.53, 18.992], [-7.958, 6.451, 20.565], [-7.96, 8.284, 22.134], [-7.964, 8.284, 19.016], [-3.202, 3.707, 20.566], [-3.199, 5.54, 22.135], [-3.194, 5.538, 19.014], [-4.786, 6.457, 20.574], [-4.785, 8.289, 22.136], [-4.804, 8.277, 18.997], [-0.033, 3.705, 20.556], [-0.032, 5.538, 22.129], [-0.032, 5.542, 19.016], [-1.616, 6.464, 20.568], [-1.614, 8.292, 22.127], [-1.627, 8.267, 18.963], [-0.001, 0.003, 16.741], [-2.799, -0.003, 16.749], [-5.583, -0.007, 16.758], [-8.346, -0.002, 16.773], [-0.001, 2.748, 16.787], [-2.748, 2.742, 16.765], [-5.511, 2.738, 16.755], [-8.297, 2.744, 16.747], [-9.707, 1.372, 14.787], [-1.387, 4.117, 14.787], [-4.16, 4.117, 14.787], [-6.933, -1.372, 14.787], [-9.707, -1.372, 14.787], [-1.387, 1.372, 14.787], [-4.16, 1.372, 14.787], [-6.933, 1.372, 14.787], [-8.32, 0.0, 12.83], [0.0, 2.745, 12.83], [-2.773, 2.745, 12.83], [-5.547, 2.745, 12.83], [-8.32, 2.745, 12.83], [0.0, 0.0, 12.83], [-2.773, 0.0, 12.83], [-5.547, 0.0, 12.83], [-6.933, -1.372, 10.876], [-9.707, -1.372, 10.876], [-1.387, 1.372, 10.876], [-4.16, 1.372, 10.876], [-6.933, 1.372, 10.876], [-9.707, 1.372, 10.876], [-1.387, 4.117, 10.876], [-4.16, 4.117, 10.876], [-5.547, 2.745, 8.928], [-8.32, 2.745, 8.928], [0.0, 0.0, 8.928], [-2.773, 0.0, 8.928], [-5.547, 0.0, 8.928], [-8.32, 0.0, 8.928], [0.0, 2.745, 8.928], [-2.773, 2.745, 8.928], [-4.16, 1.372, 7.0], [-6.933, 1.372, 7.0], [-9.707, 1.372, 7.0], [-1.387, 4.117, 7.0], [-4.16, 4.117, 7.0], [-6.933, -1.372, 7.0], [-9.707, -1.372, 7.0], [-1.387, 1.372, 7.0]]}, "structure_after_dft": {"cell_A": [[0.0, 5.49, 0.0], [-11.093, -2.745, 0.0], [0.0, 0.0, 29.136]], "symbols": ["W", "S", "S", "W", "S", "S", "W", "S", "S", "W", "S", "S", "W", "S", "S", "W", "S", "S", "W", "S", "S", "Pd", "Pd", "Pd", "Pd", "Pd", "Pd", "Pd", "Pd", "Pd", "Pd", "Pd", "Pd", "Pd", "Pd", "Pd", "Pd", "Pd", "Pd", "Pd", "Pd", "Pd", "Pd", "Pd", "Pd", "Pd", "Pd", "Pd", "Pd", "Pd", "Pd", "Pd", "Pd", "Pd", "Pd", "Pd", "Pd", "Pd", "Pd", "Pd", "Pd", "Pd", "Pd", "Pd", "Pd", "Pd", "Pd", "Pd", "Pd"], "positions_A": [[-9.542, 3.719, 20.552], [-9.542, 5.552, 22.104], [-9.532, 5.525, 18.941], [-6.374, 3.716, 20.556], [-6.372, 5.548, 22.113], [-6.351, 5.532, 18.971], [-7.953, 6.458, 20.546], [-7.96, 8.286, 22.113], [-7.967, 8.287, 18.989], [-3.205, 3.713, 20.548], [-3.198, 5.542, 22.114], [-3.189, 5.541, 18.988], [-4.784, 6.46, 20.556], [-4.787, 8.292, 22.114], [-4.807, 8.279, 18.975], [-0.033, 3.713, 20.54], [-0.032, 5.539, 22.11], [-0.031, 5.546, 18.991], [-1.616, 6.463, 20.553], [-1.616, 8.296, 22.105], [-1.628, 8.271, 18.945], [-0.001, -0.014, 16.723], [-2.788, -0.011, 16.73], [-5.573, -0.008, 16.738], [-8.343, -0.009, 16.747], [0.002, 2.733, 16.754], [-2.748, 2.736, 16.746], [-5.521, 2.737, 16.738], [-8.307, 2.733, 16.728], [-9.707, 1.372, 14.756], [-1.387, 4.117, 14.756], [-4.16, 4.117, 14.756], [-6.933, -1.372, 14.756], [-9.707, -1.372, 14.756], [-1.387, 1.372, 14.756], [-4.16, 1.372, 14.756], [-6.933, 1.372, 14.756], [-8.32, 0.0, 12.82], [0.0, 2.745, 12.82], [-2.773, 2.745, 12.82], [-5.547, 2.745, 12.82], [-8.32, 2.745, 12.82], [0.0, 0.0, 12.82], [-2.773, 0.0, 12.82], [-5.547, 0.0, 12.82], [-6.933, -1.372, 10.89], [-9.707, -1.372, 10.89], [-1.387, 1.372, 10.89], [-4.16, 1.372, 10.89], [-6.933, 1.372, 10.89], [-9.707, 1.372, 10.89], [-1.387, 4.117, 10.89], [-4.16, 4.117, 10.89], [-5.547, 2.745, 8.971], [-8.32, 2.745, 8.971], [0.0, 0.0, 8.971], [-2.773, 0.0, 8.971], [-5.547, 0.0, 8.971], [-8.32, 0.0, 8.971], [0.0, 2.745, 8.971], [-2.773, 2.745, 8.971], [-4.16, 1.372, 7.052], [-6.933, 1.372, 7.052], [-9.707, 1.372, 7.052], [-1.387, 4.117, 7.052], [-4.16, 4.117, 7.052], [-6.933, -1.372, 7.052], [-9.707, -1.372, 7.052], [-1.387, 1.372, 7.052]]}}], "notes_on_the_results": {"notes": ["the sheet is chemically bound, by over 1 J/m², so mixed states may lie in its gap, and the barriers only say where the free sheet's edges would lie"]}, "run_times": ["starting structure from the learned potential PET-MAD, 2 runs (61 to 69 atoms): 50 to 54 s each on 16 vCPUs (AMD EPYC).", "r²SCAN+rVV10 relaxation in our DFT code, 2 runs (61 to 69 atoms): 245 to 502 s each on 16 vCPUs (AMD EPYC).", "r²SCAN+rVV10 single point in our DFT code (61 atoms): 176 s on 16 vCPUs (AMD EPYC).", "r²SCAN+rVV10 single points on the whole and its two parts in our DFT code, 2 runs (61 to 69 atoms): 93 to 271 s each on 16 vCPUs (AMD EPYC).", "r²SCAN+rVV10 single point in our DFT code (69 atoms): 153 s on 60 vCPUs (AMD EPYC)."]}